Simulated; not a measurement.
{"layers_of": "Cl", "formula": "Cl", "series": "Only the coverage changes.", "face": "HfSi(210)", "about": "Part of a network of reactions for the thermal atomic layer deposition of HfSi on itself. The slab was cut from the crystal at rev-vdW-DF2's lattice (a = 6.878, b = 3.778, c = 5.234 Å), and is 6.0 Å thick, with its lowest 42% of atoms held and Si outermost. In rev-vdW-DF2 it had the lowest surface energy of 39 endings of 9 low-index faces that aren't polar, each in its smallest cell, at chemical potentials midway between those of the film's equilibria with its two neighbouring solids. In rev-vdW-DF2's tests of this slab with Cl, CO and an adatom, a finer k-mesh than the energies' moved an energy of adsorption by up to 0.004 eV (0.2%), a wider cell (where the site was the same) by 0.009 eV (0.5%), and more held layers by 0.07 eV (4.1%), where the percentages are of those energies' mean size.", "method": "Plane-wave PAW DFT in our DFT code. rev-vdW-DF2 made the structures and vibrations, from starts that learned potentials proposed, and r²SCAN+rVV10, optB88-vdW and RPBE are single points on those structures. optB88-vdW is close kin to rev-vdW-DF2, so their agreement shows little. RPBE has no dispersion, so it binds large fragments too weakly, to the slab and to each other. A star marks what is adsorbed. Energies are electronic, with no zero-point energy unless they say so. PET-MAD ran with D3 dispersion. The slab is Hf24Si24, with its lowest 20 atoms held, in a cell of 1.07 nm² by 22.5 Å, with a dipole correction. Its k-mesh is 2×2 shifted for structures and 3×3 for energies, which are extrapolated from a Gaussian smearing of 0.2 eV. Each energy had a search for lower electronic states. rev-vdW-DF2's also tested for a magnet, and the other methods have spin only where it found one. Each layer is the lowest that was found with every copy whole and touching the slab, and with no atom of the slab over about 1.8 Å from its site. It has to repeat with the cell, so an order that doesn't fit is missed. Copies may not come within bonding distance, of about 1.25 single bonds, except by metal, Si or B atoms, or as bare P. Nothing here tests a layer against breaking up, or against a compound of the film.", "known_errors": ["Against 9 binding energies of H, O and small molecules on Ru, Rh and Ir, derived from measurements, the mean absolute error was 0.33 eV (29% of the mean size) in rev-vdW-DF2, 0.49 (43%) in r²SCAN+rVV10, 0.33 (29%) in optB88-vdW and 0.29 (25%) in RPBE. In rev-vdW-DF2, all of them were too strong. RPBE's error is mostly that of NH₃ and two alkanes, which it binds too weakly or not at all. In rev-vdW-DF2, 7 differences between them of over 0.2 eV (0.61 on average) were 25% off, and 100% had the right sign. So rev-vdW-DF2 missed our pass mark (0.2 eV and 25%, with differences under 50% off and 85% right in sign). Trends between faces are barely tested. No measured case had a halogen, a precursor or a large ligand, or was on Mo or a compound.", "Against the 7 densest layers seen in vacuum on Ru and Rh, the mean absolute error was 0.10 of a layer (17% of the mean size) in rev-vdW-DF2, 0.14 (23%) in r²SCAN+rVV10, 0.10 (17%) in optB88-vdW and 0.08 (14%) in RPBE. Ours end where one more molecule binds by under 30 kT, partly at assumed temperatures, and Cl's and Br's were 56% and 31% too dense in rev-vdW-DF2, though slow sticking may limit the measured ones. Against 2 measured falls of binding with coverage on Ru, the mean absolute error was 0.18 eV (41% of the mean size) in rev-vdW-DF2, 0.15 (34%) in r²SCAN+rVV10, 0.18 (40%) in optB88-vdW and 0.07 (16%) in RPBE. So rev-vdW-DF2 met our pass mark (20% in the layers, and 0.2 eV and 50% in the falls). No measured case was of a large ligand, or on Mo or a compound.", "For 42 random fragments and faces, a search twice as long from another seed differed by 0.010 eV a copy on average over 216 counts (4% of their mean change with coverage), and 0.24 at worst, where no atom of the slab had moved by over 0.8 Å. Where one had, it was 0.037 eV a copy on average over 69 counts (11% of their mean change with coverage), and 0.23 at worst.", "In 54 random cases with no spin in the narrower cells, VASP's r²SCAN+rVV10 gave the changes in a copy's mean energy with coverage within 0.011 eV of this program's on average (2.4% of their mean size), and 0.05 eV at worst."], "search": "At each count the learned potential PET-MAD began 64 to 96 relaxations, of ordered and random arrangements and of changes to the lowest. Another learned potential also ranked the lowest, with short anneals. DFT relaxed up to 4 of each count, and a lower one may exist.", "reaction": "½ Cl2(g) → Cl*", "how_to_read": "A further copy's energy is the mean for those added since the row before. Structures have z from the clean slab's highest atom. Only the last listed copy vibrates, with everything else still, and it needn't be a typical one.", "clean_face_in_rev-vdW-DF2": {"sides_Å": [[11.48, 0.0], [-4.77, 9.32]], "repeats_of_its_smallest_cell": 2, "work_function_eV": 4.4, "highest_atoms_Å": "Si 4.94 3.32 -0.71; Si 2.56 7.98 -0.71; Si -0.15 2.08 -0.71; Si -2.54 6.73 -0.71; Hf 2.24 3.33 -0.88; Hf -0.15 7.99 -0.88; Hf 7.37 4.53 -0.87; Hf 4.98 9.19 -0.87; Hf 4.35 5.90 -0.44; Hf 6.74 1.24 -0.44; Hf -0.80 4.75 -0.43; Hf 1.59 0.09 -0.43; Si 1.60 5.85 -0.01; Si 3.99 1.19 -0.01; Si 6.65 7.20 0.00; Si 9.04 2.55 0.00"}, "layers": [{"copies": 1, "per_nm²": 0.9, "each_further_copy_eV": {"rev-vdW-DF2": -2.62, "r²SCAN+rVV10": -2.79, "optB88-vdW": -2.7, "RPBE": -2.36, "range": "0.43 eV, 16% of their mean size (0.17 eV without RPBE)", "signs": "agree"}, "in_rev-vdW-DF2": {"copies_by_their_bonds": {"Cl to 1 Hf": 1}, "bonds_to_the_slab_Å": {"Cl–Hf": "2.37"}, "mean_bader_charge_e": -0.62, "work_function_eV": 4.91, "largest_move_of_a_slab_atom_Å": 0.31, "the_last_copy's_wavenumbers_cm-1": "55 77 302", "structure_Å": "Cl 6.77 1.00 2.23"}}, {"copies": 4, "per_nm²": 3.7, "each_further_copy_eV": {"rev-vdW-DF2": -2.52, "r²SCAN+rVV10": -2.66, "optB88-vdW": -2.6, "RPBE": -2.24, "range": "0.42 eV, 17% of their mean size (0.14 eV without RPBE)", "signs": "agree"}, "mean_of_all_copies_eV": {"rev-vdW-DF2": -2.55, "r²SCAN+rVV10": -2.7, "optB88-vdW": -2.63, "RPBE": -2.27}, "in_rev-vdW-DF2": {"copies_by_their_bonds": {"Cl to 1 Hf": 4}, "bonds_to_the_slab_Å": {"Cl–Hf": "2.35"}, "to_the_nearest_other_copy_Å": "5.23", "mean_bader_charge_e": -0.58, "work_function_eV": 5.96, "largest_move_of_a_slab_atom_Å": 0.31, "the_last_copy's_wavenumbers_cm-1": "52 76 317", "structure_Å": "Cl 1.43 0.27 2.21; Cl 4.39 5.68 2.21; Cl 6.78 1.02 2.21; Cl -0.95 4.93 2.21"}}, {"copies": 6, "per_nm²": 5.6, "each_further_copy_eV": {"rev-vdW-DF2": -2.07, "r²SCAN+rVV10": -2.17, "optB88-vdW": -2.07, "RPBE": -1.4, "range": "0.77 eV, 40% of their mean size (0.10 eV without RPBE)", "signs": "agree"}, "mean_of_all_copies_eV": {"rev-vdW-DF2": -2.39, "r²SCAN+rVV10": -2.52, "optB88-vdW": -2.44, "RPBE": -1.98}, "in_rev-vdW-DF2": {"copies_by_their_bonds": {"Cl to 1 Hf": 3, "Cl to 2 Hf": 2, "Cl to 2 Hf and 1 Si": 1}, "bonds_to_the_slab_Å": {"Cl–Hf": "2.35 to 2.75", "Cl–Si": "2.37"}, "to_the_nearest_other_copy_Å": "3.28 to 4.19", "mean_bader_charge_e": -0.61, "work_function_eV": 5.82, "largest_move_of_a_slab_atom_Å": 0.31, "the_last_copy_is_bonded": "Cl to 2 Hf", "the_last_copy's_wavenumbers_cm-1": "106 139 229", "structure_Å": "Cl 8.95 0.91 1.37; Cl 1.48 0.21 2.22; Cl -0.92 4.92 2.21; Cl 4.29 5.90 2.21; Cl 6.74 3.33 1.51; Cl 0.94 8.99 1.54"}}, {"copies": 8, "per_nm²": 7.5, "each_further_copy_eV": {"rev-vdW-DF2": -1.95, "r²SCAN+rVV10": -2.08, "optB88-vdW": -1.95, "RPBE": -1.11, "range": "0.97 eV, 55% of their mean size (0.13 eV without RPBE)", "signs": "agree"}, "mean_of_all_copies_eV": {"rev-vdW-DF2": -2.28, "r²SCAN+rVV10": -2.41, "optB88-vdW": -2.32, "RPBE": -1.76}, "in_rev-vdW-DF2": {"copies_by_their_bonds": {"Cl to 2 Hf": 8}, "bonds_to_the_slab_Å": {"Cl–Hf": "2.51 to 2.75"}, "to_the_nearest_other_copy_Å": "3.12", "mean_bader_charge_e": -0.61, "work_function_eV": 5.48, "largest_move_of_a_slab_atom_Å": 0.39, "the_last_copy's_wavenumbers_cm-1": "140 160 253", "structure_Å": "Cl 6.75 3.05 1.57; Cl 4.37 7.71 1.57; Cl -2.39 5.11 1.61; Cl 3.72 4.40 1.61; Cl -1.71 8.36 1.57; Cl 0.00 0.45 1.61; Cl 0.68 3.70 1.57; Cl 1.33 9.06 1.61"}}, {"copies": 10, "per_nm²": 9.4, "mean_of_all_copies_eV": {"rev-vdW-DF2": -2.03, "r²SCAN+rVV10": -2.16, "optB88-vdW": -2.08, "RPBE": -1.52}, "in_rev-vdW-DF2": {"copies_by_their_bonds": {"Cl to 2 Hf": 7, "Cl to 1 Hf": 1, "Cl to 1 Hf and 1 Si": 1, "Cl to 1 Si": 1}, "bonds_to_the_slab_Å": {"Cl–Hf": "2.40 to 2.81", "Cl–Si": "2.12 to 2.21"}, "to_the_nearest_other_copy_Å": "3.00 to 3.32", "mean_bader_charge_e": -0.61, "work_function_eV": 5.62, "largest_move_of_a_slab_atom_Å": 0.92, "the_last_copy_is_bonded": "Cl to 1 Si", "the_last_copy's_wavenumbers_cm-1": "112 128 300", "structure_Å": "Cl -1.59 8.33 1.40; Cl 3.71 4.27 1.47; Cl -1.75 5.31 2.00; Cl 0.13 0.42 1.84; Cl 4.79 7.24 1.82; Cl 0.78 3.50 1.51; Cl 8.16 0.62 1.90; Cl 6.97 3.66 1.51; Cl 5.04 1.32 1.85; Cl 1.53 6.72 2.18"}}, {"copies": 12, "per_nm²": 11.2, "mean_of_all_copies_eV": {"rev-vdW-DF2": -1.82, "r²SCAN+rVV10": -1.93, "optB88-vdW": -1.84, "RPBE": -1.27}, "in_rev-vdW-DF2": {"copies_by_their_bonds": {"Cl to 2 Hf and 1 Si": 6, "Cl to 1 Hf and 1 Si": 4, "Cl to 1 Hf": 2}, "bonds_to_the_slab_Å": {"Cl–Hf": "2.43 to 2.81", "Cl–Si": "2.17 to 2.70"}, "to_the_nearest_other_copy_Å": "2.93 to 3.24", "mean_bader_charge_e": -0.6, "work_function_eV": 5.7, "largest_move_of_a_slab_atom_Å": 0.44, "the_last_copy_is_bonded": "Cl to 2 Hf and 1 Si", "the_last_copy's_wavenumbers_cm-1": "183 219 252", "structure_Å": "Cl 9.10 0.57 1.41; Cl 6.72 5.23 1.41; Cl 7.30 8.38 1.92; Cl 9.68 3.72 1.92; Cl 3.45 0.70 1.95; Cl 1.06 5.36 1.95; Cl 4.09 6.85 2.19; Cl 6.48 2.19 2.19; Cl 1.05 2.28 1.33; Cl -1.33 6.93 1.33; Cl 3.75 3.84 1.35; Cl 1.36 8.50 1.35"}}, {"copies": 13, "per_nm²": 12.2, "each_further_copy_eV": {"rev-vdW-DF2": -0.14, "r²SCAN+rVV10": -0.35, "optB88-vdW": -0.04, "RPBE": 0.89, "range": "1.24 eV, 349% of their mean size (0.31 eV without RPBE)", "signs": "differ, but only by RPBE's"}, "mean_of_all_copies_eV": {"rev-vdW-DF2": -1.69, "r²SCAN+rVV10": -1.8, "optB88-vdW": -1.7, "RPBE": -1.11}, "in_rev-vdW-DF2": {"copies_by_their_bonds": {"Cl to 2 Hf": 5, "Cl to 2 Hf and 1 Si": 3, "Cl to 1 Hf": 2, "Cl to 1 Hf and 1 Si": 2, "Cl to 1 Si": 1}, "bonds_to_the_slab_Å": {"Cl–Hf": "2.43 to 2.78", "Cl–Si": "2.14 to 2.51"}, "to_the_nearest_other_copy_Å": "2.82 to 3.02", "mean_bader_charge_e": -0.6, "work_function_eV": 5.52, "largest_move_of_a_slab_atom_Å": 0.44, "the_last_copy_is_bonded": "Cl to 2 Hf", "the_last_copy's_wavenumbers_cm-1": "200 247 278", "structure_Å": "Cl -0.61 3.65 2.20; Cl 2.84 4.47 1.46; Cl -2.67 5.56 1.44; Cl 3.93 7.25 2.11; Cl 1.48 1.81 1.44; Cl 7.15 8.10 1.76; Cl 5.89 5.01 1.65; Cl 4.51 2.04 2.12; Cl 9.69 0.77 1.40; Cl 7.51 2.71 1.49; Cl 0.43 6.37 1.44; Cl 1.60 9.04 1.44; Cl -1.45 8.59 1.53"}}, {"copies": 14, "per_nm²": 13.1, "each_further_copy_eV": {"rev-vdW-DF2": 1.94, "r²SCAN+rVV10": 2.27, "optB88-vdW": 1.97, "RPBE": 2.52, "range": "0.58 eV, 27% of their mean size (0.33 eV without RPBE)", "signs": "agree"}, "mean_of_all_copies_eV": {"rev-vdW-DF2": -1.43, "r²SCAN+rVV10": -1.51, "optB88-vdW": -1.44, "RPBE": -0.85}, "in_rev-vdW-DF2": {"copies_by_their_bonds": {"Cl to 2 Hf": 5, "Cl to 1 Si": 3, "Cl to 1 Hf": 3, "Cl to 2 Hf and 1 Si": 2, "Cl to 1 Hf and 1 Si": 1}, "bonds_to_the_slab_Å": {"Cl–Hf": "2.39 to 2.79", "Cl–Si": "2.13 to 2.70"}, "to_the_nearest_other_copy_Å": "2.74 to 2.93", "mean_bader_charge_e": -0.58, "work_function_eV": 5.96, "largest_move_of_a_slab_atom_Å": 0.46, "the_last_copy_is_bonded": "Cl to 1 Si", "the_last_copy's_wavenumbers_cm-1": "170 221 269", "structure_Å": "Cl -0.33 7.24 1.37; Cl 2.24 6.27 2.26; Cl 6.67 3.24 1.33; Cl 9.30 2.27 2.42; Cl -2.74 8.45 2.19; Cl 10.96 0.11 1.39; Cl 3.79 4.12 1.21; Cl 1.49 2.20 1.29; Cl 5.97 6.32 1.84; Cl -0.12 4.38 2.29; Cl 8.69 5.34 1.35; Cl 6.84 0.28 2.04; Cl 3.88 7.96 0.80; Cl 4.15 1.42 2.30"}}], "denser_layers": "With 16 copies DFT's relaxations left no such layer: one of the slab's atoms left its site (2 starts). ", "lower_structures": ["In rev-vdW-DF2, with 12 in the cell, a start in which one of the slab's atoms left its site ended 2.48 eV a cell lower, so that layer is at best metastable.", "In rev-vdW-DF2, with 13 in the cell, a start in which one of the slab's atoms left its site ended 1.56 eV a cell lower, so that layer is at best metastable.", "In rev-vdW-DF2, with 14 in the cell, a start in which one of the slab's atoms left its site ended 3.98 eV a cell lower, so that layer is at best metastable."], "whether_the_methods_agree_on_further_copies": {"margin_eV": 0.05, "on_each_member's_sign": {"agree": 5, "disagree": 1}, "on_each_pair's_order": {"agree": 15, "disagree": 0}}, "doubts": ["Some of these results are doubtful; see the notes after them."], "notes_on_the_results": {"doubts": ["With 10 in the cell, atoms of the slab move by up to 0.9 Å, which the listed structures don't show. So those energies include a lifting of atoms or a rebuilding of the face, which wasn't searched for itself. They can lie several eV a cell above the lowest, so no further copy's energy is listed between such a row and the next."]}, "run_times": ["a search for a fragment's layers with the learned potential PET-MAD (64 atoms): 1,666 s on 16 vCPUs (AMD EPYC).", "anneals by molecular dynamics, and relaxations with a learned potential, and not DFT, 9 runs (49 to 64 atoms): 20 to 100 s each on one shared H100.", "relaxations with a learned potential, and not DFT, 9 runs (49 to 64 atoms): 1 to 4 s each on one shared H100.", "rev-vdW-DF2 relaxation of a slab in our DFT code, 34 runs (48 to 64 atoms): 34 to 822 s each on 16 vCPUs (AMD EPYC, Intel Xeon).", "rev-vdW-DF2 single point on a slab in our DFT code, with a search for lower electronic states, 10 runs (48 to 62 atoms): 25 to 410 s each on 16 vCPUs (AMD EPYC, Intel Xeon).", "r²SCAN+rVV10 single point on a slab in our DFT code, with a search for lower electronic states, 9 runs (48 to 62 atoms): 90 to 314 s each on 16 vCPUs (AMD EPYC, Intel Xeon).", "optB88-vdW single point on a slab in our DFT code, with a search for lower electronic states, 9 runs (48 to 62 atoms): 33 to 177 s each on 16 vCPUs (AMD EPYC, Intel Xeon).", "RPBE single point on a slab in our DFT code, with a search for lower electronic states, 9 runs (48 to 62 atoms): 24 to 102 s each on 16 vCPUs (AMD EPYC, Intel Xeon).", "rev-vdW-DF2 force constants of an adsorbate by finite differences in our DFT code, 8 runs (49 to 62 atoms): 67 to 232 s each on 16 vCPUs (AMD EPYC, Intel Xeon)."]}